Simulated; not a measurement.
{"formula": "Cd4Te3Se", "space_group": "R3m", "property": "doping limits", "method": {"name": "r²SCAN+rVV10 supercells of the charged native defects, at one k-point, corrected for their size, and set against HSE06's band edges", "program": "VASP 6.6.1, with our DFT code for the band edges and the permittivity, and pydefect 0.10.1 for the correction", "known_error": "Where two crystals' limits differed by 0.75 eV or more, the one with the lower value had reached the higher measured carrier density in 26 of 26 p-type pairs, mostly against three oxides, and 36 of 47 n-type ones, and in wide gaps the limits can be too hopeful by 0.7 eV or more."}, "notes": ["A limit is the Fermi level at which the first of these native defects costs nothing, and says nothing of whether a dopant dissolves or is shallow.", "The remaining notes are on the crystal's structure and ground state.", "Without spin–orbit coupling, a narrow gap in r²SCAN+rVV10 of a compound of Sb, Te, Hg or Tl can be too wide as well as too narrow.", "With spin–orbit coupling a gap in r²SCAN+rVV10 is usually too narrow, so it needn't be nearer the real one than the gap without."], "caution": "Some of these results are doubtful; see the notes after them.", "values": {"host_band_gap_eV": 1.19, "p_type_limit_above_valence_band_eV": -0.28, "n_type_limit_below_conduction_band_eV": -0.59, "growth_for_these_limits": "the best for each doping"}, "structure": {"cell": {"a": 4.536, "c": 44.43}, "sites": [["Cd", "3a", 0, 0, 0], ["Cd", "3a", 0, 0, 0.2473], ["Cd", "3a", 0, 0, 0.4948], ["Cd", "3a", 0, 0, 0.7424], ["Te", "3a", 0, 0, 0.184], ["Te", "3a", 0, 0, 0.4315], ["Te", "3a", 0, 0, 0.9364], ["Se", "3a", 0, 0, 0.6829]], "relaxed_in": "r²SCAN+rVV10", "starting_structure": "a calculated one from the Alexandria database"}, "ground_state": {"method": "r²SCAN+rVV10", "program": "our DFT code", "energy_above_hull_meV_per_atom": 14, "magnetic_order": "none"}, "notes_on_the_results": {"notes": ["The limits are from vacancies of Cd, Te and Se; interstitial Cd, Te and Se; the antisites Se on Cd, Te on Cd, Cd on Se and Cd on Te. Of the sites of Cd, only three were calculated. Net charges are in brackets, with any spin. With its electrons paired, each is taken at its usual charges, or, if it has none, at growing charges of both signs, up to one that is too great for it, and beyond 4 only as far as its ions' full charges lead. Unpaired electrons are tried where one of those states has a level for them. A listed state needn't be the defect's stable one anywhere in the gap, and at a high charge may include carriers that the host traps beside it. The supercell has 56 atoms, and its images lie 12.0 Å apart. There, at one mean-value k-point, away from Γ, VASP relaxed 81 defect structures with PBEsol, and then, with r²SCAN+rVV10, each defect's best at each charge that it held. A relaxation stops, often at its first step in the second functional, once it is predicted to gain under 4 meV more in the first or 8 meV in the second, and that gain is counted. One that runs out of steps may have up to 50 meV left. The size correction (after Kumagai and Oba) uses a static permittivity of 10.5 to 10.6 by axis.", "Aligned by the mean electrostatic potential, HSE06's valence-band top lies 0.22 eV below r²SCAN+rVV10's, and its conduction-band bottom 0.21 eV above r²SCAN+rVV10's, whose gap is 0.76 eV with the supercell's settings. These values leave out spin–orbit coupling, which narrows the ground state's gap by 0.26 eV. The chemical potentials are bounded by the crystal's competing phases, calculated in our DFT code with r²SCAN+rVV10 at 0 K. Any lower form of its own formula is ignored. These energies put the crystal 14 meV per atom above its competing phases of other formulas, which is within the functional's error, so it is taken as level with them, which narrows the chemical potentials' range or fixes them.", "p-type limit: −0.28 eV, counted from the valence-band top into the gap, and so inside the band. Only with the Fermi level there would interstitial Cd (2+) cost nothing. By HSE06's edges that is too near the edge to tell whether p-type doping is hindered. This is with chemical potentials, counted from the elements at 0 K, of −1.03 eV for Cd, 0.00 eV for Te and −0.42 eV for Se, in equilibrium with elemental Te, solid CdSe from the Materials Project and solid CdTe from the Materials Project.", "In that growth, with the Fermi level at the valence-band top, the formation energies, in the order in which the donors would pin it, are 0.57 eV for interstitial Cd (2+), 0.99 eV for Te on Cd (2+), 1.25 eV for the Se vacancy (2+), 1.32 eV for the Te vacancy (2+), 3.28 eV for Cd on Te (4+), 1.66 eV for Se on Cd (2+), 3.01 eV for Cd on Te (3+, spin 1/2), 1.12 eV for Te on Cd (+, spin 1/2), 2.50 eV for Cd on Te (2+), 2.53 eV for Cd on Se (2+), 1.62 eV for Se on Cd (+, spin 1/2), 2.20 eV for interstitial Cd (+, spin 1/2), 2.32 eV for the Se vacancy (+, spin 1/2), 2.91 eV for the Te vacancy (+, spin 1/2), 3.23 eV for Cd on Se (+, spin 1/2) and 3.31 eV for Cd on Te (+, spin 1/2). Where a defect costs more at a greater charge, by these energies it never takes that charge with the Fermi level in the gap. Interstitial Cd (2+) has 1 Se at 2.68 Å and 3 Te at 2.84 Å.", "n-type limit: −0.59 eV, counted from the conduction-band bottom into the gap, and so inside the band. Only with the Fermi level there would the Cd vacancy (2−) cost nothing. This is with chemical potentials, counted from the elements at 0 K, of 0.00 eV for Cd, −1.03 eV for Te and −1.45 eV for Se, in equilibrium with elemental Cd, solid CdSe from the Materials Project and solid CdTe from the Materials Project.", "In that growth, with the Fermi level at the conduction-band bottom, the formation energies, in the order in which the acceptors would pin it, are 1.17 eV for the Cd vacancy (2−), 1.81 eV for the Te vacancy (2−), 1.96 eV for the Se vacancy (2−), 2.45 eV for Cd on Se (2−), 5.33 eV for Cd on Se (4−), 4.01 eV for Cd on Se (3−, spin 1/2), 4.03 eV for Cd on Te (3−, spin 1/2), 2.75 eV for Cd on Te (2−), 5.59 eV for Cd on Te (4−), 3.08 eV for interstitial Se (2−), 1.71 eV for the Te vacancy (−, spin 1/2), 3.50 eV for interstitial Te (2−), 1.90 eV for the Cd vacancy (−, spin 1/2), 1.90 eV for the Se vacancy (−, spin 1/2), 1.95 eV for Cd on Se (−, spin 1/2), 2.12 eV for Cd on Te (−, spin 1/2), 3.08 eV for interstitial Se (−, spin 1/2) and 3.22 eV for interstitial Te (−, spin 1/2). Where a defect costs more at a greater charge, by these energies it never takes that charge with the Fermi level in the gap. Around the Cd vacancy (2−), its 4 nearest Te (at first 2.81 Å away) move about 0.35 Å inwards.", "Se on Cd (4+), Se on Cd (3+), Te on Cd (4+), Te on Cd (3+), Cd on Se (4+) and Cd on Se (3+) are left out, since each doesn't hold that charge here, and takes electrons from the valence band or from distant atoms. Whether a defect holds a charge was tested only in PBEsol or r²SCAN, so a state that is left out might be held with the Fermi level between r²SCAN's band edge and HSE06's. The p-type limit lies beyond r²SCAN's own band edge, so such a state could pin the Fermi level sooner. A hole or an electron in a wide orbital that is made of a band's own states is taken to move with that band's edge from r²SCAN to HSE06. The formation energies above include that change, which is 0.21 eV for the Te vacancy (+, spin 1/2), 0.21 eV for interstitial Cd (+, spin 1/2), 0.22 eV for the Cd vacancy (−, spin 1/2), 0.42 eV for Cd on Se (4−) and 0.21 eV for Cd on Se (3−, spin 1/2).", "The remaining notes are on the crystal's structure and ground state.", "Another structure of this formula, one from the Materials Project in space group Pmm2, lies 6 meV per atom below the crystal."]}, "run_times": {"this_property": ["Our DFT code, r²SCAN single point, 2 runs (8 atoms): 11 s (49 k-points) and 16 s (128 k-points) on 4 vCPUs (AMD EPYC).", "Our DFT code, r²SCAN single point with band energies, 3 runs (8 atoms, 100 k-points): from 12 s (bands at 3 k-points) to 24 s (bands at 59 k-points) on 4 vCPUs, summing to 59 s.", "Our DFT code, HSE06 single point (8 atoms, 100 k-points): 95 s on 16 vCPUs (AMD EPYC).", "Our DFT code, r²SCAN DFPT Γ-point phonons, permittivity and Born charges with their ground state (8 atoms, 100 k-points, 675-point k-mesh for the density and further k-points of its own for the field's response): 1.9 min on 16 vCPUs (AMD EPYC).", "pydefect, finite-size charge corrections, 115 runs: 2 to 3 s each on 4 vCPUs, summing to 4.6 min.", "Its runs, timed or not, include those on the perfect crystal, and any on an element, but not those behind its hull of competing phases."]}}